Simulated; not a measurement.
{"formula": "C13H12N4O", "space_group": "P-1", "property": "electric field gradients and quadrupole couplings", "method": {"name": "r²SCAN+rVV10", "program": "dft", "known_error": "In our tests on 74 crystals, 83 quadrupole couplings of various elements lay typically 10% from the measured ones, and within 25% four times in five, though small ones can be far off."}, "notes": ["The gradients are for atoms at rest. Vzz is the tensor's principal value of largest size. A coupling is the size of eQVzz/h, for the isotope's tabulated quadrupole moment Q (Stone, IAEA, INDC(NDS)-0833, 2021). A site's number counts its element's sites in the structure's order.", "Our tests had no ²H, and no ¹⁴N in a molecule. Where water or a CH₃, NH₃ or NH₄ group turns, a measured coupling is an average, and can be far smaller.", "The remaining notes are on the crystal's structure and ground state.", "In a crystal of molecules, the gap in r²SCAN+rVV10 was typically 35 to 45% narrower than by G₀W₀ in our tests."], "values": {"sites": {"C1": {"Vzz_1e21_V_per_m2": 3.23, "asymmetry": 0.63}, "C2": {"Vzz_1e21_V_per_m2": 3.0, "asymmetry": 0.68}, "C3": {"Vzz_1e21_V_per_m2": 2.28, "asymmetry": 0.53}, "C4": {"Vzz_1e21_V_per_m2": 3.4, "asymmetry": 0.23}, "C5": {"Vzz_1e21_V_per_m2": 3.39, "asymmetry": 0.6}, "C6": {"Vzz_1e21_V_per_m2": 2.49, "asymmetry": 0.42}, "C7": {"Vzz_1e21_V_per_m2": 3.01, "asymmetry": 0.51}, "C8": {"Vzz_1e21_V_per_m2": 2.63, "asymmetry": 0.39}, "C9": {"Vzz_1e21_V_per_m2": 2.9, "asymmetry": 0.11}, "C10": {"Vzz_1e21_V_per_m2": 3.09, "asymmetry": 0.13}, "C11": {"Vzz_1e21_V_per_m2": 2.92, "asymmetry": 0.16}, "C12": {"Vzz_1e21_V_per_m2": 3.03, "asymmetry": 0.14}, "C13": {"Vzz_1e21_V_per_m2": 3.05, "asymmetry": 0.11}, "H1": {"Vzz_1e21_V_per_m2": 2.64, "asymmetry": 0.06, "isotope": "2H", "quadrupole_coupling_size_MHz": 0.183, "highest_NQR_line_MHz": 0.14}, "H2": {"Vzz_1e21_V_per_m2": 2.79, "asymmetry": 0.06, "isotope": "2H", "quadrupole_coupling_size_MHz": 0.193, "highest_NQR_line_MHz": 0.147}, "H3": {"Vzz_1e21_V_per_m2": 2.81, "asymmetry": 0.06, "isotope": "2H", "quadrupole_coupling_size_MHz": 0.194, "highest_NQR_line_MHz": 0.148}, "H4": {"Vzz_1e21_V_per_m2": 2.77, "asymmetry": 0.07, "isotope": "2H", "quadrupole_coupling_size_MHz": 0.192, "highest_NQR_line_MHz": 0.147}, "H5": {"Vzz_1e21_V_per_m2": 2.7, "asymmetry": 0.11, "isotope": "2H", "quadrupole_coupling_size_MHz": 0.187, "highest_NQR_line_MHz": 0.145}, "H6": {"Vzz_1e21_V_per_m2": 2.7, "asymmetry": 0.07, "isotope": "2H", "quadrupole_coupling_size_MHz": 0.187, "highest_NQR_line_MHz": 0.143}, "H7": {"Vzz_1e21_V_per_m2": 2.87, "asymmetry": 0.05, "isotope": "2H", "quadrupole_coupling_size_MHz": 0.198, "highest_NQR_line_MHz": 0.151}, "H8": {"Vzz_1e21_V_per_m2": 2.8, "asymmetry": 0.09, "isotope": "2H", "quadrupole_coupling_size_MHz": 0.193, "highest_NQR_line_MHz": 0.149}, "H9": {"Vzz_1e21_V_per_m2": 2.81, "asymmetry": 0.07, "isotope": "2H", "quadrupole_coupling_size_MHz": 0.194, "highest_NQR_line_MHz": 0.149}, "H10": {"Vzz_1e21_V_per_m2": 2.9, "asymmetry": 0.06, "isotope": "2H", "quadrupole_coupling_size_MHz": 0.2, "highest_NQR_line_MHz": 0.154}, "H11": {"Vzz_1e21_V_per_m2": 2.92, "asymmetry": 0.06, "isotope": "2H", "quadrupole_coupling_size_MHz": 0.202, "highest_NQR_line_MHz": 0.154}, "H12": {"Vzz_1e21_V_per_m2": 2.9, "asymmetry": 0.06, "isotope": "2H", "quadrupole_coupling_size_MHz": 0.2, "highest_NQR_line_MHz": 0.153}, "O": {"Vzz_1e21_V_per_m2": -15.2, "asymmetry": 0.13, "isotope": "17O", "quadrupole_coupling_size_MHz": 9.41, "highest_NQR_line_MHz": 2.81}, "N1": {"Vzz_1e21_V_per_m2": -10.4, "asymmetry": 0.44, "Vzz_axis": "at 56° to its shortest bond (to C)", "isotope": "14N", "quadrupole_coupling_size_MHz": 5.15, "highest_NQR_line_MHz": 4.43}, "N2": {"Vzz_1e21_V_per_m2": -8.84, "asymmetry": 0.47, "Vzz_axis": "at 89° to its shortest bond (to N)", "isotope": "14N", "quadrupole_coupling_size_MHz": 4.37, "highest_NQR_line_MHz": 3.79}, "N3": {"Vzz_1e21_V_per_m2": -10.8, "asymmetry": 0.4, "Vzz_axis": "at 42° to its shortest bond (to C)", "isotope": "14N", "quadrupole_coupling_size_MHz": 5.34, "highest_NQR_line_MHz": 4.54}, "N4": {"Vzz_1e21_V_per_m2": -10.4, "asymmetry": 0.48, "Vzz_axis": "at 57° to its shortest bond (to C)", "isotope": "14N", "quadrupole_coupling_size_MHz": 5.14, "highest_NQR_line_MHz": 4.47}}}, "structure": {"cell": {"a": 7.047, "b": 7.467, "c": 11.097, "alpha": 74.8, "beta": 84.12, "gamma": 85.38}, "sites": [["C", "2i", 0.03, 0.2427, 0.1665], ["C", "2i", 0.1356, 0.6714, 0.2398], ["C", "2i", 0.1449, 0.5072, 0.1853], ["C", "2i", 0.1547, 0.8037, 0.4169], ["C", "2i", 0.1451, 0.2541, 0.0553], ["C", "2i", 0.2607, 0.451, 0.5428], ["C", "2i", 0.2598, 0.5193, 0.0737], ["C", "2i", 0.3221, 0.2713, 0.621], ["C", "2i", 0.3245, 0.1059, 0.5834], ["C", "2i", 0.3803, 0.2649, 0.7391], ["C", "2i", 0.3863, 0.9392, 0.6619], ["C", "2i", 0.444, 0.0978, 0.8166], ["C", "2i", 0.4476, 0.9345, 0.7782], ["H", "2i", 0.0581, 0.7779, 0.5024], ["H", "2i", 0.0644, 0.8705, 0.7984], ["H", "2i", 0.1028, 0.9239, 0.3474], ["H", "2i", 0.1407, 0.1506, 0.0031], ["H", "2i", 0.2445, 0.5644, 0.5885], ["H", "2i", 0.2972, 0.8268, 0.4383], ["H", "2i", 0.2788, 0.1115, 0.4921], ["H", "2i", 0.3522, 0.6342, 0.0373], ["H", "2i", 0.3744, 0.3913, 0.7706], ["H", "2i", 0.3886, 0.8111, 0.633], ["H", "2i", 0.492, 0.096, 0.9066], ["H", "2i", 0.4968, 0.8034, 0.8383], ["O", "2i", 0.1032, 0.8262, 0.1709], ["N", "2i", 0.0297, 0.3676, 0.233], ["N", "2i", 0.1657, 0.645, 0.3633], ["N", "2i", 0.2243, 0.4716, 0.4286], ["N", "2i", 0.2623, 0.392, 0.0089]], "relaxed_in": "r²SCAN+rVV10", "starting_structure": "a measured one from the Crystallography Open Database"}, "ground_state": {"method": "r²SCAN+rVV10", "program": "dft", "energy_above_hull_meV_per_atom": 264, "magnetic_order": "none"}, "notes_on_the_results": {"notes": ["By Löwdin's projections, N1's p orbital along the axis of Vzz holds 1.62 electrons, and the two across it 1.11 each on average; N3's p orbital along the axis of Vzz holds 1.58 electrons, and the two across it 1.10 each on average; N4's p orbital along the axis of Vzz holds 1.62 electrons, and the two across it 1.12 each on average. These counts move charge from anions to cations, so they compare only between sites with like neighbours, and to about 0.03 electron. In our tests such counts followed large changes of a gradient, but not always those of about 10%.", "The remaining notes are on the crystal's structure and ground state.", "Its volume ends 7% smaller than in the measured structure from which it began. The calculation leaves out thermal and zero-point expansion."]}, "run_times": {"this_property": ["r²SCAN+rVV10 single point with electric field gradients (60 atoms, 80 k-points): 38 s on 16 vCPUs (Intel Xeon).", "r²SCAN+rVV10 single point (60 atoms, 80 k-points): 1.9 min on 16 vCPUs (Intel Xeon).", "Together these used 41 vCPU-minutes."]}}